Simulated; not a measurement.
{"formula": "C4H7N3O6", "space_group": "P2_1/c", "property": "relaxed structure and formation energy", "method": {"name": "r²SCAN+rVV10", "program": "dft", "known_error": "On molecular and organic crystals with hydrogen in our tests, none with a Hubbard U, it put 14 formation energies 0.1 eV per atom below their measured enthalpies, and made volumes 5% too small, on average. Its competing phases and elements may have used any of our builds. Put on one zero, their energies agreed within 0.13 meV per atom in nine of ten, but about one magnetic run in fifty ended in another state."}, "notes": ["The hull is built from a list of measured and predicted phases of these elements, in the same method. Most of those were relaxed by a learned potential and then loosely by DFT, which in a few left the potential's cell as it was.", "The formation energy leaves out zero-point energy, which matters with so much hydrogen, and in our tests those of compounds rich in N–H bonds lay 0.06 to 0.19 eV per atom below their measured enthalpies.", "The cohesive energy is relative to free atoms, and not to free molecules.", "An organic compound can lie far above the hull and still keep, since its bonds change only over high barriers.", "The groups are judged by their atoms' distances, and leave out bonds to metals.", "A label such as C1 counts that element's sites, in the structure's order.", "The formation energy is relative to graphite, H₂ molecules, O₂ molecules and N₂ molecules.", "Our list of phases has no other structure of this formula, so none was compared.", "In a crystal of molecules, the gap in r²SCAN+rVV10 was typically 35 to 45% narrower than by G₀W₀ in our tests."], "structure": {"cell": {"a": 12.919, "b": 6.512, "c": 9.505, "beta": 107.88}, "sites": [["C", "4e", 0.0593, 0.2293, 0.08], ["C", "4e", 0.2084, 0.0011, 0.1173], ["C", "4e", 0.304, 0.0196, 0.2578], ["C", "4e", 0.3303, 0.2344, 0.3147], ["H", "4e", -0.0005, 0.2311, 0.7517], ["H", "4e", 0.0464, 0.5593, 0.8961], ["H", "4e", 0.1968, 0.6569, 0.579], ["H", "4e", 0.2214, 0.0994, 0.032], ["H", "4e", 0.2582, 0.1988, 0.8331], ["H", "4e", 0.352, 0.1753, 0.7314], ["H", "4e", 0.3972, 0.2368, 0.4174], ["O", "4e", 0.0723, 0.2099, 0.4642], ["O", "4e", 0.1153, 0.0666, 0.1565], ["O", "4e", 0.2525, 0.7033, 0.3329], ["O", "4e", 0.2852, 0.5502, 0.9939], ["O", "4e", 0.4123, 0.5604, 0.6084], ["O", "4e", 0.4717, 0.6515, 0.839], ["N", "4e", -0.0108, 0.1955, 0.6444], ["N", "4e", 0.2793, 0.622, 0.8737], ["N", "4e", 0.4049, 0.5755, 0.7321]], "relaxed_in": "r²SCAN+rVV10", "before_relaxation": {"source": "a measured one from the Crystallography Open Database", "space_group": "P2_1/c", "cell": {"a": 13.471, "b": 6.399, "c": 9.737, "beta": 106.54}, "sites": [["C", "4e", 0.0682, 0.2421, 0.0989], ["C", "4e", 0.2149, 0.0236, 0.137], ["C", "4e", 0.3073, 0.0223, 0.2691], ["C", "4e", 0.3447, 0.2357, 0.3268], ["H", "4e", 0.0147, 0.19, 0.747], ["H", "4e", 0.035, 0.568, 0.886], ["H", "4e", 0.196, 0.613, 0.602], ["H", "4e", 0.2278, 0.113, 0.069], ["H", "4e", 0.2871, 0.1864, 0.8472], ["H", "4e", 0.3696, 0.1871, 0.7549], ["H", "4e", 0.402, 0.2207, 0.416], ["O", "4e", 0.0715, 0.2243, 0.4768], ["O", "4e", 0.132, 0.1028, 0.1861], ["O", "4e", 0.2444, 0.7151, 0.3422], ["O", "4e", 0.2859, 0.5366, 0.9985], ["O", "4e", 0.4042, 0.5729, 0.6155], ["O", "4e", 0.4546, 0.6895, 0.8319], ["N", "4e", 0.0039, 0.1721, 0.6635], ["N", "4e", 0.2786, 0.6107, 0.8823], ["N", "4e", 0.3964, 0.5923, 0.7357]]}}, "values": {"formation_energy_eV_per_atom": -0.394, "energy_above_hull_meV_per_atom": 477, "cohesive_energy_eV_per_atom": 4.33, "band_gap_eV": 3.33, "gap_is_direct": true, "least_direct_gap_eV": 3.33, "density_g_per_cm3": 1.69, "volume_Å3_per_atom": 9.51, "magnetic_order": "none", "covalent_groups_of_non_metals_per_formula_unit": {"C4H7N3O6": 1}, "dimensions_of_bonding": 0, "is_polar": false, "nearest_neighbours_Å": {"H–N": 1.01, "C–H": 1.09, "O–N": 1.21, "C–O": 1.23, "C–C": 1.5}, "neighbours": {"C1": "2 O at 1.23 and 1.36 Å and 1 N at 1.33 Å", "C2": "2 H at 1.09 Å (110° apart), 1 O at 1.43 Å and 1 C at 1.52 Å (O–C–C 106°)", "C3": "2 C at 1.50 and 1.52 Å and 2 N at 1.53 and 1.54 Å", "C4": "3 H at 1.09 Å and 1 C at 1.50 Å", "H1 and H2": "1 N at 1.01 to 1.02 Å, facing 1 O at 1.86 to 1.99 Å (N–H···O 160 to 164°)", "H3, H4, H5, H6 and H7": "1 C at 1.09 Å", "O1": "1 C at 1.23 Å", "O2": "2 C at 1.36 and 1.43 Å (116° apart)", "O3, O4, O5 and O6": "1 N at 1.21 to 1.22 Å", "N1": "2 H at 1.01 and 1.02 Å (119° apart) and 1 C at 1.33 Å", "N2 and N3": "2 O at 1.21 to 1.22 Å (126° apart) and 1 C at 1.53 to 1.54 Å"}, "lowest_mixture_of_other_formulas": [{"formula": "NH4HCO3", "space_group": "Pccn", "share_of_atoms": 0.5, "formation_energy_eV_per_atom": -0.965, "structure_is_from": "the Materials Project"}, {"formula": "C3H3O3N3", "space_group": "C2/c", "share_of_atoms": 0.4, "formation_energy_eV_per_atom": -0.711, "structure_is_from": "the Materials Project"}, {"formula": "CO2", "space_group": "Pa-3", "share_of_atoms": 0.075, "formation_energy_eV_per_atom": -1.384, "structure_is_from": "the Materials Project"}, {"formula": "C", "share_of_atoms": 0.025}], "energy_above_that_mixture_meV_per_atom": 477}, "measured": ["Measured at 100 K: a = 13.471 Å, b = 6.399 Å, c = 9.737 Å and β = 106.54° (Axthammer et al., The Journal of organic chemistry, 2015; COD 4031081). The relaxed volume is 5.4% smaller. In the measured cell, the relaxed fractional coordinates put the farthest atom 0.39 Å from its measured place.", "Measured: volume 10.06 Å³/atom (100 K, diffraction)."], "notes_on_the_results": {"notes": ["DFT reaches this structure both by itself and after a learned potential has taken the relaxation's first steps. No distortion of lower symmetry was looked for, except any that an order of spins or orbitals brings, so the crystal may be unstable against one.", "Its volume ends 5% smaller than in the measured structure from which it began. The calculation leaves out thermal and zero-point expansion.", "The strongest bonds, judged by their lengths, form separate C₄H₇O₆N₃ groups, and the shortest contact between those is H–O at 1.86 Å. Between atoms other than H it is O–N at 2.86 Å.", "No moments survive from a start with parallel spins.", "The band gap is direct, at the zone-boundary point k = (0.5, 0, 0). Here k is in the reciprocal axes of the conventional cell."]}, "run_times": {"relaxation_and_ground_state": ["The learned potential PET-MAD, first guess at the structure, which DFT may not use (80 atoms): 46 s on 4 vCPUs (AMD EPYC).", "r²SCAN+rVV10 single point, 2 runs (80 atoms, 12 k-points, spin-polarised): 18 to 27 s each on 16 vCPUs (Intel Xeon).", "r²SCAN+rVV10 relaxation, 5 runs (80 atoms): from 15 s (12 k-points, 2 steps) to 1.9 min (12 k-points, 26 steps) on 16 vCPUs (Intel Xeon), summing to 3.5 min.", "r²SCAN+rVV10 single point with band energies, 2 runs (80 atoms, 12 k-points): 17 s (bands at 13 k-points) and 39 s (bands at 44 k-points) on 16 vCPUs (Intel Xeon).", "Together these used 85 vCPU-minutes."]}}